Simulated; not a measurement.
{"title": "the first reaction of H• near the Ge–Ge back bond of (*Ge)₂GeH₂, on Ge(111), with one H on each top Ge atom (after 1 H₂)", "sort": "an etchant's first reaction at a bond", "process": "chemical etching, by neutral molecules or atoms in a vacuum, with no ions, light or solvent", "equation": "the surface + H(g) → H (on the site's own Ge46), with the surface's Ge39–Ge46 (the named bond) parted", "notation": "A star marks an atom that is bound to the rest of the solid, a dot a dangling bond, and (g) one molecule or atom in the gas.", "surface": "Ge(111), with one H on each top Ge atom. The surface had already been through (*Ge)₃GeH + H₂(g) → (*Ge)₂GeH₂ + *GeH. Each earlier step gave the lowest such product that a search found, whatever its barrier.", "molecules": ["H, hydrogen atom"], "method": {"slab": "The slab was cut from the bulk crystal, with 3 bilayers and an H-capped back. The lowest bilayer and its H are held. For this record DFT relaxed all but the 27 held atoms of the slab's 74 (Ge₅₄H₂₀), in a periodic cell of 12.00 by 12.00 Å at 120° (1.25 nm²) that is 25 Å high. The cell's sides and the held atoms' places were set beforehand, with our DFT code, another plane-wave PAW code.", "dft": "Plane-wave PAW DFT in VASP 6.6.1, with a cutoff of 500 eV, a 2×2 mesh of k-points shifted from Γ by 0.5 and 0.5 of a step, Gaussian smearing of 0.01 eV and a dipole correction. Each gas is one molecule in a box, at the same cutoff. The PAW datasets are VASP's Ge_GW, Ge_d and H_GW, whose projectors are applied in real space on slabs. Of an element's two, the one with the d shell as valence is for its atoms in the bonds that the search named, those that leave, those bound to N, O or F before the step, and a gas's. Structures were converged on r²SCAN+rVV10's own forces, to 0.03 eV/Å unless a doubt says otherwise, by our optimiser, in which a learned potential only chooses the next point. Each energy is then a single point from a fresh start, with its total moment held at a whole number. Where a closed shell on a slab had orbitals that polarise easily, or a narrow gap, a start with opposed moments was tried too, and a triplet if that won, if the gap was narrow or, in r²SCAN+rVV10, if one atom had filled and empty levels close together. A molecule with a small gap was tried at other total moments. Other methods began from r²SCAN+rVV10's moments, and on a slab kept an open shell's total. The lowest state is given, and that search can miss a lower one. The values in HSE06-D3(BJ), rev-vdW-DF2 and RPBE are such single points on r²SCAN+rVV10's structures, and not those methods' own minima or saddles. RPBE has no dispersion term, so can put a state that dispersion binds, as it does a large adsorbed molecule, far too high. Short launches in RPBE start each run, seed its spins, and print the charges of r²SCAN+rVV10's orbitals, which they then hold still. Their energies and forces, of which VASP can warn, aren't used. HSE06's exact exchange is on VASP's coarser grid (PRECFOCK = Fast), which by an estimate puts about 1% of such cases off by 0.02 to 0.05 eV, or over 10% of a small value.", "search": "Paths were searched with the potential PET-MAD (PET-MAD-S 1.6, learned from r²SCAN without spin), with D3(BJ) added. From 3 choices of reacting atoms it relaxed 80 poses with the bonds half made, tried to climb from 5 of them to saddles, and drove the bonds from 10 other starts, and found 6 paths, repeats included. The choices were of these sorts: at the reacting atom; at its neighbour. One of the lowest paths was then tried in DFT. A lower path, or another reaction altogether, may exist. Any barrier between the gas and the path's start wasn't searched for in DFT. Beside those counts, a second search from 25 new starts, with another learned potential, offered DFT one further path. Paths that begin after some other reaction were refused.", "zero_point_terms": "They are harmonic, from the vibrations of 6 atoms at and around the reacting bonds, with all the others held. DFT's are from central differences of 0.03 Å, which soften the turning of an X–H, so that a free H₂'s or HF's reads up to about 200i cm⁻¹. "}, "known_errors": ["For five abstractions of H from silanes and germane by H or Br atoms in the gas, whose measured activation energies are 0.03 to 0.22 eV, r²SCAN+rVV10 and HSE06-D3(BJ) gave no barrier, and CCSD(T) on r²SCAN+rVV10's paths was 67% too low, so all missed our mark. The highest step of one atom's removal didn't predict the measured activation energies of eight whole etches of Si and SiO₂, and missed our mark. Three of those, all by halogens or their atoms, had a stage for which no path to a stable product was found, and the other five were off by 0.8 eV on average (about 80%). These checks, and any counts of repeated searches, are from calculations in our DFT code, another code. The quickest 26 of 28 steps that were searched afresh in both codes had the same sort of outcome, though in one a search found only a part of the path. Their r²SCAN+rVV10 barriers and other energies differed by a mean 0.018 eV (under 2%), and by at most 0.05 eV but for two reaction energies (0.13 and 0.28 eV), whose searches probably found different products. The other 2 weren't compared.", "In a random 44 steps with a whole barrier, a harder search from another seed moved that by a mean 0.04 eV (3%), and lowered no highest saddle by over 0.05 eV, but in two it found only a barrier 0.3 or 0.5 eV (5 or 48%) higher. Of eight with a partial or stray path, it lowered one by 1.05 eV (75% of those barriers' mean). Of 11 with no barrier, it gave a saddle in one. ", "Energies are electronic ones, extrapolated to no smearing, with no zero-point, thermal or entropy terms and no spin–orbit coupling. They hold for this slab and coverage, and the slab's size wasn't varied for this case.", "A surface that earlier steps prepared may not be in its lowest form. ", "Only this bond was searched, so the etchant may react more easily at another. "], "doubts": ["Semilocal DFT spreads an unpaired electron too widely, which usually lowers a radical's barriers, and can remove them.", "Some of these results are doubtful; see the notes after them."], "reacting_bonds": {"mechanism_searched": "A search for the cleavage of just this bond found no path from the whole etchant and surface. So this one asked only for the radical's binding to either of its atoms, and the equation tells what followed. A further try then did find a path for that cleavage, which has a record of its own.", "how_the_search_began": "at the reacting atom", "bonds_to_form": ["Ge46–H75"]}, "outcome": "No barrier was found along this path. DFT followed it downhill to the reacted state. It starts 0.05 eV below the reactants apart, with the gas's nearest atom 2.7 Å from one of the surface's.", "values": [{"quantity": "barrier from the path's start to its end", "definition": "No saddle was found, in r²SCAN+rVV10. The other methods didn't test that.", "eV": {"r²SCAN+rVV10": 0.0}}, {"quantity": "reaction energy", "definition": "The energy of the path's end less that of the reactants apart. It's negative where the step releases energy. The product is the minimum in which this path ends, and may not be the lowest.", "eV": {"r²SCAN+rVV10": -1.33, "HSE06-D3(BJ)": -1.24, "rev-vdW-DF2": -1.48, "RPBE": -1.33}, "agreement": "The slab's 3 methods with dispersion agree on the sign, and span 0.24 eV, or 18% of r²SCAN+rVV10's value. RPBE, without dispersion, has the same sign as r²SCAN+rVV10.", "zero_point_term_to_add_eV": {"r²SCAN+rVV10": 0.19}}], "states": {"about": "All of these are r²SCAN+rVV10's, unless a key names another method. An atom's number is its place in the cell, and a bonded neighbour is any atom within about 1.3 times the sum of the covalent radii, which at a saddle can be a mere contact. Energies count from the surface before the step, with any arriving gas far away. Stiff vibrations are the harmonic ones above 1300 cm⁻¹, of the atoms around the reacting bonds alone. An atom's moment is that within its Voronoi cell. A slab's gap and edges are those of the whole thin slab at its k-points, surface states and underside included, so they aren't the material's own. Those points omit Γ, so they can overstate even the slab's gap, and serve only to compare states. The dipole is the whole cell's, and is positive where its positive end is on top. Bader's charges are left out where their basins were doubtful, and on a slab with covalent bonds between like atoms, where their signs can mislead. Hirshfeld's are on another scale, and are usually several times smaller. ", "in_order": [{"state": "the surface before the step", "is": "a minimum", "stiff_vibrations_per_cm": [2017, 2071], "bonded_neighbours_Å": {"Ge46": "H73 1.54, H64 1.55, Ge39 2.45, Ge37 2.45"}, "hirshfeld_charges_e": {"Ge46": 0.12}, "gap_eV": {"r²SCAN+rVV10": 1.55, "HSE06-D3(BJ)": 1.88}, "band_edges_from_the_vacuum_eV": {"r²SCAN+rVV10": {"highest_filled": -4.74, "lowest_empty": -3.2}, "HSE06-D3(BJ)": {"highest_filled": -4.91, "lowest_empty": -3.03}}, "dipole_e_Å": -0.02}, {"state": "the arriving gas", "is": "an atom of H", "bonded_neighbours_Å": {"H75": "none"}, "hirshfeld_charges_e": {"H75": 0.0}, "moments_muB": {"molecule": 1.0, "H75": 1.0}}, {"state": "the path's start", "is": "no minimum, but the point from which DFT's free relaxation began, as the potential's search placed it", "energy_eV": -0.05, "lengths_Å": {"Ge46–H75": 3.26}}, {"state": "the path's end", "is": "a minimum", "energy_eV": -1.33, "lengths_Å": {"Ge46–H75": 1.54}, "stiff_vibrations_per_cm": [2078, 2103, 2122], "bonded_neighbours_Å": {"Ge46": "H73 1.53, H64 1.53, H75 1.54, Ge37 2.46", "H75": "Ge46 1.54"}, "hirshfeld_charges_e": {"Ge46": 0.17, "H75": -0.06}, "moments_muB": {"cell": 1.0, "Ge39": 0.47}, "gap_eV": {"r²SCAN+rVV10": 0.41, "HSE06-D3(BJ)": 0.73}, "dipole_e_Å": -0.03, "other_bonds_since_the_reactants": "Ge39–Ge46 parted"}]}, "structures": {"about": "Positions in Å of the reacting groups and the atoms that hold them, with the vacuum along +z. The minima and saddles are r²SCAN+rVV10's. The slab is periodic in its plane, so two bonded atoms may be printed a cell apart.", "the path's start": "Ge37 1.93 8.03 14.17; Ge39 3.92 4.57 14.17; Ge46 3.34 6.53 15.51; H64 2.33 5.96 16.55; H73 4.46 7.18 16.33; H75 3.06 7.60 18.58", "the path's end": "Ge37 1.93 8.10 14.25; Ge39 3.94 4.66 14.03; Ge46 3.19 7.50 16.28; H64 3.72 6.08 16.42; H73 4.31 8.50 16.57; H75 2.09 7.72 17.33"}, "notes_on_the_results": {"doubts": ["By the path's end, Ge39–Ge46 parted too. The search didn't ask for that, and the energies include it."]}, "run_times": ["search for the lowest product with the learned potential PET-MAD and D3(BJ), 2 runs (74 to 75 atoms): 158 to 265 s each on 16 vCPUs (AMD EPYC).", "r²SCAN+rVV10 relaxation in VASP, with the learned potential PET-MAD choosing the steps (72 atoms): 3,072 s on 16 vCPUs (AMD EPYC).", "r²SCAN+rVV10 relaxation in VASP, with the learned potential PET-MAD choosing the steps, 11 runs (72 to 75 atoms): 368 to 5,782 s each on 32 vCPUs (AMD EPYC, Intel Xeon).", "r²SCAN+rVV10 single point in VASP, after a rough start in RPBE, 15 runs (72 to 75 atoms): 276 to 1,383 s each on 32 vCPUs (AMD EPYC, Intel Xeon).", "r²SCAN+rVV10 relaxation of a molecule in VASP, with the learned potential PET-MAD choosing the steps, 2 runs (1 to 2 atoms): 75 to 103 s each on 8 vCPUs (AMD EPYC).", "r²SCAN+rVV10 single point of a molecule in VASP, after a rough start in RPBE, 2 runs (1 to 2 atoms): 89 to 146 s each on 8 vCPUs (AMD EPYC).", "relaxations with the learned potential PET-MAD and D3(BJ) (74 atoms): 86 s on 8 vCPUs (AMD EPYC).", "search for the step's paths with the learned potential PET-MAD and D3(BJ), 2 runs (75 atoms): 509 to 572 s each on 16 vCPUs (AMD EPYC, Intel Xeon).", "starts for a second search with the learned potential PET-MAD and D3(BJ), 2 runs (75 atoms): 96 to 172 s each on 8 vCPUs (AMD EPYC, Intel Xeon).", "searches for saddles and their ends with a learned potential, and not DFT, 2 runs (75 atoms): 9 to 57 s each on one shared H100.", "single points on a second search's paths with the learned potential PET-MAD and D3(BJ), 2 runs (75 atoms): 26 to 31 s each on 4 vCPUs (AMD EPYC, Intel Xeon).", "r²SCAN+rVV10 search for saddles and their ends in VASP, with the learned potential PET-MAD choosing the steps, 2 runs (75 atoms): 4,215 to 38,989 s each on 32 vCPUs (AMD EPYC, Intel Xeon).", "rev-vdW-DF2 single point of a molecule in VASP, after a rough start in RPBE (1 atoms): 72 s on 8 vCPUs (AMD EPYC).", "RPBE single point of a molecule in VASP, after a rough start in RPBE (1 atoms): 32 s on 8 vCPUs (Intel Xeon).", "HSE06-D3(BJ) single point of a molecule in VASP, after a rough start in RPBE (1 atoms): 55 s on 8 vCPUs (AMD EPYC).", "rev-vdW-DF2 single point in VASP, after a rough start in RPBE (74 atoms): 300 s on 16 vCPUs (AMD EPYC).", "RPBE single point in VASP, after a rough start in RPBE (74 atoms): 244 s on 16 vCPUs (AMD EPYC).", "HSE06-D3(BJ) single point in VASP, after a rough start in RPBE, 4 runs (74 to 75 atoms): 1,204 to 1,818 s each on 32 vCPUs (AMD EPYC).", "rev-vdW-DF2 single point in VASP, after a rough start in RPBE, 3 runs (75 atoms): 237 to 345 s each on 32 vCPUs (AMD EPYC, Intel Xeon).", "RPBE single point in VASP, after a rough start in RPBE, 3 runs (75 atoms): 299 to 371 s each on 32 vCPUs (AMD EPYC).", "r²SCAN+rVV10 force constants by finite differences in VASP, 6 runs (74 to 75 atoms): 3,028 to 13,729 s each on 32 vCPUs (AMD EPYC, Intel Xeon).", "r²SCAN+rVV10 force constants by finite differences in VASP (1 atoms): 307 s on 8 vCPUs (AMD EPYC).", "search for open lines to the bond with the learned potential PET-MAD and D3(BJ) (75 atoms): 169 s on 16 vCPUs (Intel Xeon).", "r²SCAN+rVV10 search for a direct attack in VASP, with the learned potential PET-MAD choosing the steps, 5 runs (75 atoms): 3,799 to 8,182 s each on 32 vCPUs (AMD EPYC, Intel Xeon).", "first guesses at the step's saddles with the learned potential PET-MAD and D3(BJ) (75 atoms): 224 s on 16 vCPUs (AMD EPYC).", "relaxations with a learned potential, and not DFT (75 atoms): 20 s on one shared H100.", "checks of the proposed structures with the learned potential PET-MAD and D3(BJ) (75 atoms): 14 s on 8 vCPUs (AMD EPYC).", "search for an intact product with the learned potential PET-MAD and D3(BJ) (75 atoms): 429 s on 16 vCPUs (AMD EPYC)."]}